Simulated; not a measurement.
{"formula": "ZrNiPb", "space_group": "F-43m", "property": "effective masses", "method": {"name": "r²SCAN without spin–orbit coupling or phonons, as the bare bands' conductivity masses, averaged over each edge's carriers at 300 K", "program": "The DFT code and BoltzTraP2 26.3.1", "known_error": "We have no test on the edges of a gap that may lie between d levels, whose masses depend strongly on the functional."}, "notes": ["The distance to the next band is the least at one k-point, among the states within 0.1 eV of the edge.", "Spin–orbit coupling splits a degenerate valence top, and in our tests on nine cubic crystals made the holes' density-of-states mass 1.8 times lighter.", "The remaining notes are on the crystal's structure and ground state.", "Without spin–orbit coupling, the gap in r²SCAN of a compound of Pb, Bi or Po can be far wider than the real one, as it is in PbTe and Bi₂Te₃."], "values": {"electron_mass_mₑ": 0.58, "electron_density_of_states_mass_mₑ": 1.7, "effective_density_of_conduction_states_at_300_K_per_cm3": 5.7e+19, "conduction_bottom_at": "X", "distance_to_the_next_conduction_band_eV": 1.49, "hole_mass_mₑ": 0.74, "hole_density_of_states_mass_mₑ": 2.2, "effective_density_of_valence_states_at_300_K_per_cm3": 8.3e+19, "valence_top_at": "Γ", "distance_to_the_next_valence_band_eV": 0.0}, "structure": {"cell": {"a": 6.196}, "sites": [["Zr", "4a", 0, 0, 0], ["Ni", "4c", 0.25, 0.25, 0.25], ["Pb", "4b", 0.5, 0.5, 0.5]], "relaxed_in": "r²SCAN", "starting_structure": "a calculated one from the Open Quantum Materials Database"}, "ground_state": {"method": "r²SCAN", "program": "dft", "energy_above_hull_meV_per_atom": 0, "magnetic_order": "none"}, "notes_on_the_results": {"notes": ["Three bands meet at the valence top, to within 5 meV."]}, "run_times": {"this_property": ["r²SCAN single point with band energies, 7 runs (3 atoms, 7×7×7 k-mesh): from 5 s (bands at 1 k-point) to 14 s (bands at 242 k-points) on 4 vCPUs (AMD EPYC), summing to 73 s.", "BoltzTraP2, band interpolation and Boltzmann transport (3 atoms, 4 bands, 620 irreducible k-points): 46 s on 4 vCPUs (AMD EPYC).", "Together these used 7.9 vCPU-minutes."]}}